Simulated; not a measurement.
{"formula": "BaAg2SbCl8", "space_group": "P-1", "property": "Mössbauer parameters", "of": {"nucleus": "121Sb"}, "method": {"name": "r²SCAN+rVV10", "program": "our DFT code", "known_error": "In our tests its isomer shifts missed 16 measured ones by 0.5 mm/s on average, and its quadrupole couplings missed 83 measured ones of various elements, three of them Sb's, by 10% in the median."}, "notes": ["The parameters are for atoms at rest. Velocities are for the γ ray of 37.13 keV. The coupling is eQVzz, for the ground level's tabulated quadrupole moment Q of −543 mb (Stone, IAEA, INDC(NDS)-0833, 2021).", "The isomer shift is against InSb, from the density at the nucleus by a straight line that is fitted to the measured shifts of 16 sites. In our tests that line put InSb itself at +0.47 mm/s, and not at zero. How well it ranks similar crystals hasn't been tested.", "Spin–orbit coupling is left out, which can move the gradients at and beside Sb. In our tests it moved some heavy elements' by next to nothing, and Bi's in Bi₂Se₃ by over half."], "caution": "The crystal's structure or ground state is in some doubt; see the notes after the results.", "structure": {"cell": {"a": 6.156, "b": 6.378, "c": 8.63, "alpha": 80.95, "beta": 86.3, "gamma": 88.63}, "sites": [["Ag", "2i", 0.4772, 0.4777, 0.2418], ["Ba", "1a", 0, 0, 0], ["Sb", "1b", 0, 0, 0.5], ["Cl", "2i", 0.1429, 0.7359, 0.7328], ["Cl", "2i", 0.1896, 0.7734, 0.3093], ["Cl", "2i", 0.3292, 0.242, 0.4895], ["Cl", "2i", 0.398, 0.2611, 0.9949]], "relaxed_in": "r²SCAN+rVV10", "starting_structure": "a calculated one from the Alexandria database"}, "values": {"sites": {"Sb": {"isomer_shift_mm_per_s": -6.78, "quadrupole_coupling_mm_per_s": -1.76, "Vzz_1e21_V_per_m2": 4.01, "asymmetry": 0.48, "Vzz_axis": "at 71° to its shortest bond (to Cl)"}}}, "ground_state": {"method": "r²SCAN+rVV10", "program": "our DFT code", "energy_above_hull_meV_per_atom": 100, "magnetic_order": "none"}, "repeats": [{"of": "a Mössbauer calculation", "report": ["Mössbauer parameters of ¹²¹Sb, by VASP in r²SCAN+rVV10, for the crystal at rest and without moments. Every atom is held where it was in our DFT code's calculation of the quadrupole splitting.", "Sb: quadrupole coupling eQVzz −1.70 mm/s, from Vzz = +3.87 at 70° to its shortest bond (to Cl) and η = 0.39.", "Vzz is in 10²¹ V/m², and the coupling is for Q = −543 mb.", "Spin–orbit coupling is left out, which can move the gradients at and beside Sb.", "By ABINIT in r²SCAN, with every atom held where it was in our DFT code's calculation, the isomer shift of ¹²¹Sb is −7.03 mm/s at Sb. ABINIT freezes the core electrons, so it has a straight-line calibration of its own, which misses 16 measured sites by 0.62 mm/s on average.", "ABINIT's shift is for our DFT code's structure, and comes from a line of its own, fitted to nearly the same measured crystals. It leaves out the dispersion correction. The number of sites follows from the structure, which the repeat holds, so it isn't checked."]}], "notes_on_the_results": {"notes": ["By Löwdin's projections, Sb's valence shell holds 1.78 s and 2.00 p electrons, of which the p orbital along the axis of Vzz holds 0.65 electrons, and the two across it 0.67 each on average. These counts move charge from anions to cations, so they compare only between sites with like neighbours, and to about 0.03 electron. In our tests an imbalance of under 0.2 electron followed the gradient poorly. In a few test crystals an s electron was worth about −19 mm/s of shift, and a p electron +1.", "The remaining notes are on the crystal's structure and ground state.", "The ground state's Fermi level lies about 0.4 eV below a gap of about 2.6 eV, with 1 hole between them for every 12 atoms.", "In our runs, under 1% of the halogen-rich crystals that began from a measured structure were metals without moments. So the real crystal may distort, split its valences or take moments, and have a gap, though HSE06 seldom opened one in such a metal's own structure."]}, "run_times": {"this_property": ["Our DFT code, r²SCAN+rVV10 single point with electric field gradients, 2 runs (12 atoms): 11 s (280 k-points) and 87 s (630 k-points) on 16 vCPUs.", "Our DFT code, r²SCAN+rVV10 single point (12 atoms, 280 k-points): 43 s on 16 vCPUs (Intel Xeon).", "Together these used 38 vCPU-minutes."]}}